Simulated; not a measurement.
{"material": "amorphous Al₀.₈Si₀.₂O₁.₆ on 4H-SiC", "family": "amorphous insulators on GaN and silicon carbide", "design": {"channel": "4H-SiC", "host": "Al", "guest": "Si", "share": 0.2, "nitrogen": 0}, "what": "one cell of amorphous Al₀.₈Si₀.₂O₁.₆", "formula": "Al36O72Si9", "method": "Quenched from the melt with the learned potential PET-MAD, which also gave the vibrations, and relaxed with its cell in r²SCAN (our DFT code). The gap with vibrations is from one snapshot, so its difference from the gap at rest is noisy. A gap is at Γ. It passes over one filled level for every 20 anions, and up to as many empty ones that are spread over fewer than ten atoms. Our DFT code is version 0.2.0, and VASP is version 6.6.1, in our patched build r10. PET-MAD gives forces in two ways, as the gradient of its energy and by a quicker direct prediction, which needn't agree with it. This cell was quenched with the gradient, and the glasses in the method's own check against measurements with the direct forces. The optical permittivity is from r²SCAN in VASP.", "check_against_measurements": {"summary": "Barriers for holes were compared with 18 photoemission values from three groups, mostly of simple oxides on GaN. A change of insulator within one group's values was 0.63 eV off, against 1.03 eV for predicting no change, but among the metal oxides alone it was hardly better than predicting no change. Barriers for electrons failed the same check (1.6 eV off, no better than no change), and oxynitrides, the interface's own dipole and the other properties are unchecked.", "properties": {"barrier for holes": {"bar": "missed, with an error in a change of 0.63 eV, where 0.5 was allowed and predicting no change gives 1.03", "least_change_taken_as_resolved": "0.65 eV"}}, "failed": {"barrier for electrons": "an error in a change of 1.63 eV, against a bar of 0.50 and 1.60 for predicting no change"}}, "known_limit": "Against 12 measured cases on GaN and SiC, ten of this method's conduction edges were within about 0.8 eV, as often high as low. MgO's was about 3 eV too low, and that of an oxide of Al and Ti 1.5 eV too high. So a change in the barrier for electrons between insulators was no better than predicting none.", "caveats": ["By our own rule, a cell is partly crystallised if its cations' strongest Bragg peak is over half a perfect crystal's. Glassy ones have 0.15 to 0.4 of it, and some lie between.", "The hybrid's gaps of these glasses can miss those of real films by about 2 eV either way. Silica's is 9.9 eV against a measured 8.9 (Afanas'ev and Stesmans, 2000), and MgO's barriers on GaN are 2.3 eV for holes and 0.1 for electrons, against a measured 1.2 and 2.8 (Supardan and colleagues, 2019)."], "quench_ps": 13.8, "partly_crystallised": false, "density_g_cm3": 2.866, "optical_permittivity_zz": 2.616, "gap_ev": {"r2scan": 4.563, "hse06": 5.69, "dielectric_dependent_pbe0": 7.797, "dielectric_dependent_pbe0_with_vibrations": 7.657}, "cations": {"Al": {"anions_around": 4.5, "median_bond_angstrom": 1.807}, "Si": {"anions_around": 4.0, "median_bond_angstrom": 1.61}}, "largest_force_left_ev_angstrom": 0.017, "structure_from_learned_potential": {"lattice_angstrom": [[11.148, 0.0, 0.0], [0.0, 11.148, 0.0], [0.0, 0.0, 11.148]], "sites_fractional": [["Al", 0.983, 0.1933, 0.5941], ["O", 0.7993, 0.8132, 0.3622], ["Al", 0.3883, 0.2773, 0.2128], ["O", 0.7412, 0.4033, 0.5627], ["O", 0.859, 0.4343, 0.3148], ["O", 0.5226, 0.5206, 0.9535], ["O", 0.2369, 0.2459, 0.2239], ["Al", 0.4968, 0.1583, 0.6792], ["O", 0.9744, 0.4703, 0.5361], ["Al", 0.1493, 0.6711, 0.9914], ["O", 0.1175, 0.111, 0.6079], ["O", 0.4724, 0.1395, 0.1974], ["O", 0.7091, 0.8692, 0.6095], ["O", 0.0457, 0.887, 0.7053], ["Al", 0.4089, 0.9888, 0.1723], ["O", 0.6516, 0.0251, 0.0181], ["O", 0.6322, 0.119, 0.6005], ["O", 0.1048, 0.947, 0.9284], ["O", 0.4727, 0.8806, 0.6639], ["O", 0.0185, 0.9053, 0.4319], ["O", 0.9136, 0.1338, 0.2762], ["O", 0.2203, 0.5406, 0.4627], ["O", 0.3855, 0.3966, 0.3131], ["O", 0.9785, 0.0043, 0.0844], ["O", 0.6061, 0.5406, 0.7325], ["Al", 0.2019, 0.5947, 0.7672], ["Si", 0.8728, 0.2606, 0.8288], ["O", 0.5961, 0.7817, 0.8808], ["Al", 0.6042, 0.8673, 0.7385], ["Al", 0.5712, 0.3853, 0.0253], ["Si", 0.3409, 0.5882, 0.5255], ["O", 0.2078, 0.1667, 0.8876], ["Al", 0.2172, 0.3285, 0.8341], ["O", 0.0559, 0.1986, 0.0924], ["O", 0.9557, 0.7948, 0.1814], ["O", 0.115, 0.4564, 0.7962], ["Al", 0.9943, 0.5294, 0.2463], ["Al", 0.7196, 0.4104, 0.2491], ["O", 0.993, 0.6346, 0.3703], ["O", 0.372, 0.392, 0.8305], ["O", 0.158, 0.7786, 0.317], ["Al", 0.0454, 0.8622, 0.0629], ["Al", 0.88, 0.371, 0.4577], ["O", 0.8981, 0.0592, 0.6002], ["Al", 0.6202, 0.869, 0.0231], ["O", 0.6987, 0.0346, 0.2711], ["O", 0.1293, 0.0387, 0.269], ["O", 0.2124, 0.3759, 0.9959], ["Al", 0.0746, 0.5862, 0.4994], ["O", 0.271, 0.9514, 0.7766], ["Al", 0.3553, 0.4625, 0.9743], ["O", 0.3605, 0.6892, 0.2311], ["O", 0.6074, 0.4815, 0.327], ["Al", 0.0686, 0.1034, 0.9544], ["Al", 0.4251, 0.7831, 0.3428], ["Al", 0.1482, 0.2916, 0.3596], ["Al", 0.8637, 0.7092, 0.0696], ["Al", 0.6497, 0.2702, 0.5458], ["Al", 0.052, 0.9618, 0.5724], ["O", 0.3811, 0.7169, 0.48], ["O", 0.7009, 0.4382, 0.0962], ["Al", 0.9892, 0.4826, 0.6964], ["Al", 0.6199, 0.137, 0.1331], ["Al", 0.3324, 0.062, 0.8902], ["O", 0.8816, 0.3704, 0.9226], ["O", 0.5807, 0.8059, 0.3728], ["O", 0.4281, 0.3673, 0.0861], ["O", 0.5306, 0.3113, 0.664], ["O", 0.3477, 0.9254, 0.308], ["O", 0.9529, 0.1482, 0.8657], ["O", 0.3626, 0.1027, 0.6136], ["O", 0.6864, 0.9924, 0.7921], ["O", 0.7333, 0.7996, 0.1113], ["O", 0.4544, 0.4887, 0.519], ["O", 0.4781, 0.1116, 0.829], ["O", 0.9956, 0.7323, 0.9764], ["O", 0.012, 0.2666, 0.4548], ["Al", 0.338, 0.9403, 0.6288], ["O", 0.7805, 0.2232, 0.4432], ["Si", 0.2206, 0.7099, 0.207], ["Si", 0.0214, 0.0905, 0.1917], ["Si", 0.4993, 0.4139, 0.3954], ["O", 0.2211, 0.927, 0.5255], ["O", 0.6107, 0.2359, 0.0019], ["Si", 0.2431, 0.1886, 0.5867], ["Si", 0.7769, 0.1518, 0.3148], ["O", 0.8434, 0.5386, 0.7275], ["O", 0.1385, 0.598, 0.154], ["O", 0.3375, 0.5733, 0.6762], ["O", 0.0803, 0.3945, 0.253], ["O", 0.2539, 0.2302, 0.4523], ["O", 0.9043, 0.5581, 0.119], ["O", 0.708, 0.2466, 0.2243], ["O", 0.7131, 0.6352, 0.543], ["O", 0.5352, 0.8876, 0.1591], ["Al", 0.96, 0.7914, 0.3385], ["Al", 0.1468, 0.3247, 0.1235], ["O", 0.7382, 0.2166, 0.8022], ["O", 0.1756, 0.7412, 0.836], ["Si", 0.1437, 0.8782, 0.8064], ["O", 0.1952, 0.7976, 0.0869], ["Al", 0.6984, 0.7748, 0.4805], ["O", 0.5465, 0.2832, 0.4314], ["Al", 0.6386, 0.1203, 0.8867], ["Al", 0.1893, 0.9255, 0.367], ["Al", 0.4569, 0.4484, 0.7028], ["Al", 0.8228, 0.4837, 0.0062], ["O", 0.3532, 0.0037, 0.0294], ["O", 0.087, 0.6207, 0.6522], ["O", 0.2355, 0.2948, 0.6787], ["O", 0.7651, 0.6198, 0.9509], ["Al", 0.68, 0.8672, 0.257], ["Si", 0.7302, 0.5323, 0.6399], ["O", 0.2697, 0.587, 0.9323], ["Al", 0.6227, 0.6191, 0.8815], ["Al", 0.752, 0.0217, 0.6477], ["O", 0.9379, 0.3054, 0.6992]]}, "structure_after_r2scan": {"lattice_angstrom": [[10.921, 0.031, 0.119], [0.031, 11.254, -0.082], [0.119, -0.082, 11.204]], "sites_fractional": [["Al", 0.9816, 0.1949, 0.5881], ["O", 0.8019, 0.8143, 0.3632], ["Al", 0.387, 0.2738, 0.2111], ["O", 0.7371, 0.4065, 0.5599], ["O", 0.8599, 0.435, 0.3144], ["O", 0.5234, 0.5175, 0.9564], ["O", 0.2334, 0.2388, 0.2227], ["Al", 0.4968, 0.1619, 0.6827], ["O", 0.9714, 0.4721, 0.5369], ["Al", 0.1513, 0.6748, 0.992], ["O", 0.1179, 0.1133, 0.6068], ["O", 0.4728, 0.1378, 0.199], ["O", 0.7125, 0.8699, 0.6082], ["O", 0.0456, 0.8896, 0.7075], ["Al", 0.4063, 0.9892, 0.1731], ["O", 0.6561, 0.0241, 0.0168], ["O", 0.633, 0.1215, 0.5993], ["O", 0.1051, 0.9482, 0.9308], ["O", 0.4742, 0.8746, 0.6657], ["O", 0.0206, 0.9099, 0.4333], ["O", 0.9207, 0.1333, 0.2828], ["O", 0.2191, 0.5373, 0.4638], ["O", 0.3767, 0.3897, 0.3162], ["O", 0.9665, 0.0035, 0.0838], ["O", 0.6002, 0.542, 0.733], ["Al", 0.1988, 0.5948, 0.768], ["Si", 0.8696, 0.2623, 0.8263], ["O", 0.5999, 0.7816, 0.8823], ["Al", 0.6071, 0.8653, 0.7401], ["Al", 0.5715, 0.383, 0.0261], ["Si", 0.3408, 0.5865, 0.5257], ["O", 0.205, 0.1675, 0.8863], ["Al", 0.2149, 0.3282, 0.8331], ["O", 0.0537, 0.194, 0.0918], ["O", 0.9595, 0.7946, 0.184], ["O", 0.1125, 0.4559, 0.7938], ["Al", 0.9973, 0.5318, 0.2468], ["Al", 0.7212, 0.4072, 0.247], ["O", 0.9921, 0.6355, 0.373], ["O", 0.371, 0.392, 0.8313], ["O", 0.1577, 0.7779, 0.319], ["Al", 0.0458, 0.8657, 0.0661], ["Al", 0.8801, 0.3733, 0.4558], ["O", 0.899, 0.0604, 0.5986], ["Al", 0.6242, 0.8697, 0.0246], ["O", 0.7017, 0.0348, 0.2723], ["O", 0.132, 0.0217, 0.2529], ["O", 0.2064, 0.3751, 0.9957], ["Al", 0.0715, 0.5871, 0.5016], ["O", 0.2721, 0.9541, 0.7766], ["Al", 0.3519, 0.461, 0.9751], ["O", 0.3646, 0.69, 0.2303], ["O", 0.6013, 0.4785, 0.3193], ["Al", 0.0632, 0.1036, 0.9518], ["Al", 0.4242, 0.7824, 0.3442], ["Al", 0.157, 0.3001, 0.3612], ["Al", 0.866, 0.7086, 0.0734], ["Al", 0.6476, 0.2716, 0.5439], ["Al", 0.0529, 0.9644, 0.5756], ["O", 0.3792, 0.7139, 0.4796], ["O", 0.7034, 0.4331, 0.0958], ["Al", 0.9863, 0.4822, 0.6961], ["Al", 0.624, 0.1349, 0.1338], ["Al", 0.3305, 0.0627, 0.8921], ["O", 0.8824, 0.3728, 0.9186], ["O", 0.5804, 0.8077, 0.3739], ["O", 0.424, 0.3667, 0.0873], ["O", 0.527, 0.3123, 0.6605], ["O", 0.3481, 0.9239, 0.3091], ["O", 0.9476, 0.1493, 0.8645], ["O", 0.3665, 0.1009, 0.6129], ["O", 0.6853, 0.9939, 0.79], ["O", 0.7363, 0.8011, 0.1132], ["O", 0.4545, 0.4867, 0.5163], ["O", 0.4766, 0.1152, 0.8307], ["O", 0.997, 0.7357, 0.9778], ["O", 0.0162, 0.2719, 0.4538], ["Al", 0.3415, 0.9408, 0.6284], ["O", 0.7827, 0.2252, 0.444], ["Si", 0.2227, 0.7118, 0.206], ["Si", 0.0215, 0.0853, 0.1887], ["Si", 0.4957, 0.4102, 0.3926], ["O", 0.2238, 0.9273, 0.5259], ["O", 0.6103, 0.2331, 0.0066], ["Si", 0.2467, 0.1877, 0.5849], ["Si", 0.7791, 0.1517, 0.3165], ["O", 0.8377, 0.5397, 0.7274], ["O", 0.1403, 0.6016, 0.1537], ["O", 0.3361, 0.5714, 0.6754], ["O", 0.087, 0.399, 0.2535], ["O", 0.2578, 0.2259, 0.4505], ["O", 0.9059, 0.5591, 0.1208], ["O", 0.7136, 0.2441, 0.2241], ["O", 0.7094, 0.6376, 0.5439], ["O", 0.5365, 0.8907, 0.1599], ["Al", 0.9664, 0.7925, 0.34], ["Al", 0.1447, 0.3195, 0.1237], ["O", 0.7317, 0.2205, 0.803], ["O", 0.1799, 0.7435, 0.8349], ["Si", 0.1446, 0.8788, 0.8072], ["O", 0.1993, 0.7987, 0.0875], ["Al", 0.698, 0.7754, 0.4804], ["O", 0.5478, 0.2827, 0.4273], ["Al", 0.6382, 0.1198, 0.889], ["Al", 0.1879, 0.9253, 0.368], ["Al", 0.4542, 0.4486, 0.7033], ["Al", 0.8254, 0.4849, 0.0074], ["O", 0.353, 0.007, 0.0304], ["O", 0.0836, 0.6208, 0.6544], ["O", 0.2402, 0.2936, 0.678], ["O", 0.7651, 0.6187, 0.9554], ["Al", 0.6821, 0.8688, 0.2589], ["Si", 0.7257, 0.5344, 0.6379], ["O", 0.267, 0.5847, 0.9295], ["Al", 0.6228, 0.6181, 0.8835], ["Al", 0.7505, 0.022, 0.6451], ["O", 0.9353, 0.3051, 0.6964]]}, "run_times": ["r²SCAN and HSE06 on the channel's crystal in our DFT code (8 atoms): 8 s on 16 vCPUs (Intel Xeon).", "melt and quench of the insulator on the channel with PET-MAD, 10 runs (297 atoms): 975 to 6,351 s each on 16 vCPUs (AMD EPYC, Intel Xeon).", "r²SCAN relaxation of the stack in our DFT code, 10 runs (393 atoms): 176 to 672 s each on 16 vCPUs (AMD EPYC, Intel Xeon).", "melt, quench and vibrations of the glass with PET-MAD, on its energy's gradient, 6 runs (117 atoms): 5,749 to 5,872 s each on 4 vCPUs (AMD EPYC).", "r²SCAN relaxation of the glass in our DFT code, 6 runs (117 atoms): 71 to 146 s each on 16 vCPUs (AMD EPYC).", "levels of the glass in our DFT code, once with HSE06 and twice with dielectric-dependent PBE0, 6 runs (117 atoms): 137 to 496 s each on 16 vCPUs (AMD EPYC, Intel Xeon)."]}